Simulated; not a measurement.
{"series": "Scattering at AuAl2(110), with roughness on the atoms' scale", "what_changes": "the roughness", "about": "These values are gathered from the members' own records, and the series may have further members that aren't given here. A pair of members is compared in the methods that have both. The methods disagree on it if two put it in opposite orders, each by more than any stated margin, and it's otherwise too close to tell if one is within that margin. Signs are counted likewise. A percentage is null where the mean size is within the margin. Agreement between methods doesn't show that they're right.", "quantities": [{"quantity": "drift_lost", "methods_and_checks": ["Plane-wave PAW DFT in the DFT code gave the probabilities with which the face reflects each Bloch state at the Fermi level of a half-infinite crystal into each other one. Boltzmann's equation then gave what that costs a current along the face, with the crystal's own band velocities and one mean free path for all states. Nothing is fitted. Structures were relaxed in r²SCAN (with rVV10 under a sheet), in cells about 1 nm wide, but for steps and ordered layers. A learned potential first relaxed any defects and roughness, and annealed or melted any cover that was laid at random, which may have ordered. All methods share those structures. Faces and their endings were chosen by their geometry, and not by their energies. drift_lost is 0 for a face that keeps every electron's velocity along it, and 1 for a diffuse one, and it passes 1 where electrons are turned back. One minus it is the specularity that gives a thick film the same resistivity under Fuchs' boundary condition on this crystal's own Fermi surface. That isn't the one that the free-electron formula would fit, nor the share that keeps its wavevector. The added resistivity times the thickness is for one such face on a film that is much thicker than the mean free path, and doesn't depend on that path. Both are means over the current's directions in the face, unless one is named. A point defect's cross-section is the rise in drift_lost over the flat bare face's, times the area for each defect. The atoms are frozen. Left out are roughness on scales beyond the cell, any conduction by surface states or by a covering layer itself, collisions while an electron lingers at the face, and a thin film's own quantised bands. This method missed its lab check. The main method differed from 14 measured rises in resistivity of thin single-crystal films, of 6 elemental metals, by a factor of 1.8 on average (all too low), with a guessed roughness or cover and the other face diffuse. In the one magnet it was over fourfold too low. It differed from 12 measured effects of covering or roughening a face by a factor of 2.0 on average, and on differences between one metal's covers did hardly better than predicting none. Nearly all of those measurements are from one laboratory. No compound has a firm check. Earlier calculations of scattering at faces missed too. For adsorbates in eight small cells, a cutoff of 570 eV, a thicker slab and a denser self-consistent mesh each moved drift_lost by at most 1.5%, four times the summed k-points by at most 3% (but one bare face's by 7%), and a deeper and finer relaxation by at most 6%. Cells 1.5 times as wide moved it by at most 3% for four rough faces and by +13% for an oxidised one, and raised four lone adsorbates' cross-sections by 0 to 23%. A smearing of 0.2 eV can itself change a face's reflections. Quantum wave packets, in tight-binding models fitted to DFT, were run on wide unrelaxed films 4 to 10 nm thick, with a lifetime of 15 fs. Their rise over the bulk's resistivity was the following multiple of this model's for the same finite film: 1.07 to 1.4 for rough Cu(111) and Cu(100), 1.4 to 1.6 for rough Rh(111), 1.6 to 2.4 for rough Mo(100), 0.8 to 0.9 for flat Cu(111), 1.2 to 1.3 for flat Rh(111), and 1.6 to 1.9 for flat Mo(100). On flat Cu(100) they gave a rise of 2 to 4%, where this model gives under 0.5%."], "members": [{"member": "flat and bare", "note": "In this cell the flat bare face is reconstructed, with its outermost atoms 0.11 Å rms off the crystal's period. It may differ in another cell or when warm.", "r²SCAN": 0.285, "PBEsol": 0.289, "LAK": 0.281, "PBEsol+SOC": 0.271}, {"member": "half of a further layer, on random sites", "note": "A whole layer of the conductor is 2.13 Å thick. In this cell the flat bare face is reconstructed, with its outermost atoms 0.11 Å rms off the crystal's period. It may differ in another cell or when warm.", "r²SCAN": 0.805, "PBEsol": 0.803, "LAK": 0.805, "PBEsol+SOC": 0.813}, {"member": "half of a further layer, as a strip between two straight steps", "note": "A whole layer of the conductor is 2.13 Å thick. Its steps are about 12.0 Å apart. In this cell the flat bare face is reconstructed, with its outermost atoms 0.15 Å rms off the crystal's period. It may differ in another cell or when warm.", "r²SCAN": 0.481, "PBEsol": 0.48, "LAK": 0.479, "PBEsol+SOC": 0.469}], "agreement": {"margin": 0.02, "all methods": {"on_each_member's_sign": {"agree": 3, "disagree": 0}, "on_each_pair's_order": {"agree": 3, "disagree": 0}}, "PBEsol against r²SCAN": {"on_each_member's_sign": {"agree": 3, "disagree": 0}, "on_each_pair's_order": {"agree": 3, "disagree": 0}, "mean_difference": 0.000333, "mean_absolute_difference_as_percent_of_the_mean_size": 0.4, "mean_absolute_difference_in_changes_between_members_as_percent_of_their_mean_size": 1.2}, "LAK against r²SCAN": {"on_each_member's_sign": {"agree": 3, "disagree": 0}, "on_each_pair's_order": {"agree": 3, "disagree": 0}, "mean_difference": -0.002, "mean_absolute_difference_as_percent_of_the_mean_size": 0.4, "mean_absolute_difference_in_changes_between_members_as_percent_of_their_mean_size": 0.8}, "PBEsol+SOC against r²SCAN": {"on_each_member's_sign": {"agree": 3, "disagree": 0}, "on_each_pair's_order": {"agree": 3, "disagree": 0}, "mean_difference": -0.006, "mean_absolute_difference_as_percent_of_the_mean_size": 2.2, "mean_absolute_difference_in_changes_between_members_as_percent_of_their_mean_size": 4.2}}}]}